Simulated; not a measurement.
{"formula": "TaPt3", "space_group": "Pmmn", "property": "optical response and colour of a metal", "method": {"name": "r²SCAN", "program": "dft", "known_error": "In our tests on 21 metals, its reflectance near 633 nm missed the measured one by 4 percentage points in the median, but by 19 to 28 in copper, TiN and AuAl₂, and in an earlier test by 38 in VN."}, "notes": ["The spectrum is that of independent particles, without local fields or spin–orbit coupling. The free electrons' damping isn't calculated, but taken as 0.1 eV. The transitions between bands are smeared by 0.1 eV, and their lifetimes, which would smooth peaks and dips, are left out.", "A reflectance is a flat surface's at normal incidence, and the colour is that of its mirror reflection in daylight. They and ε are means over polarisations. The film is free-standing and has that mean ε, and the sunlight is AM1.5G. The sphere is far smaller than the wavelength, and a value for a range is a mean over photon energy. The dip is the lowest clear local minimum from 390 to 750 nm, and its place is only rough.", "The lowest plasmon is taken as the first energy at which ε₁ rises through zero with an ε₂ under 2, or under 5 if that zero is sharp. The strongest peak of energy loss can lie far higher. Over 8 eV ε₁ often grazes zero, so the plasmon can be many eV wide, and another zero could have counted. Its energy hasn't been tested against measurement."], "structure": {"origin_choice": 2, "cell": {"a": 4.583, "b": 5.56, "c": 4.895}, "sites": [["Ta", "2a", 0.25, 0.25, 0.1596], ["Pt", "2b", 0.25, 0.75, 0.158], ["Pt", "4e", 0.25, -0.0001, 0.6657]], "relaxed_in": "r²SCAN", "starting_structure": "a measured one from the Crystallography Open Database"}, "values": {"unscreened_plasma_energy_of_free_electrons_eV": 3.79, "least_unscreened_plasma_energy_over_polarisations_eV": 2.75, "polarisation_of_plasmon_and_onset": "along a", "lowest_plasmon_eV": 13.78, "interband_onset_eV": null, "reflectance_percent": {"450 nm": 54, "550 nm": 52, "633 nm": 51, "650 nm": 51}, "permittivity_at_633_nm": {"ε1": 14, "ε2": 22}, "dip_in_reflectance": {"wavelength_nm": 630, "reflectance_percent": 51}, "interband_ε2": {"0.5 eV": 34, "0.75 eV": 27, "1 eV": 27, "1.25 eV": 25, "1.5 eV": 25, "2 eV": 22, "3 eV": 26, "5 eV": 12}, "colour_CIELAB": {"L*": 77, "a*": 0, "b*": -2, "C*": 2}, "sunlight_absorbed_by_an_opaque_piece_percent": 46, "daylight_through_a_10_nm_film_percent": 17, "width_of_hyperbolic_range_eV": 0.0, "absorption_of_a_small_sphere_in_water_um2_per_um3": {"400 to 700 nm": 7.5, "700 to 1350 nm": 3.8}, "mean_interband_ε2_from_800_to_2500_nm": 27}, "ground_state": {"method": "r²SCAN", "program": "dft", "energy_above_hull_meV_per_atom": 0, "magnetic_order": "none"}, "notes_on_the_results": {"notes": ["The free electrons' plasma energy is 3.79 eV (4.3 along a, 4.1 along b and 2.7 along c). The plasmon is given for light polarised along a, where the crystal conducts best. That polarisation's ε₁ first rises through zero at 0.76 eV, but with an ε₂ of 36 that is too damped to count as a plasmon. The lowest zero that is sharp, or has little loss, is the plasmon at 13.78 eV.", "Up to 8 eV, the mean ε₂ of the transitions between bands has a local peak of 29 at 3.2 eV. For light polarised along a, the ε₂ of the transitions between bands is already over 1 at 0.3 eV, the lowest energy that is looked at, so no onset is given. A clear window, in which it stays under 1 just above the plasmon, is looked for only where the plasmon lies under 5 eV.", "The absorption of a small sphere of it in water has no strong, clear peak between 0.5 and 5 eV, but rises to 42 μm² per μm³ by 5 eV. The sphere's plasmon needs ε₁ near −3.5 and a small ε₂.", "From 3.30 eV to 3.90 eV, ε₁ is negative for one polarisation and positive for another, and that is the widest of several such stretches. But to count as hyperbolic it has to be larger in size than ε₂ in both, and no such range is 0.05 eV wide. Within that stretch it comes nearest at 3.75 eV, where ε is 7.1 + 26i along a, −1.1 + 30i along b and −6.5 + 23i along c."]}, "run_times": {"this_property": ["r²SCAN single point with independent-particle optics (8 atoms, 490 k-points, 79 empty bands): 33 min on 4 vCPUs (Intel Xeon)."]}}